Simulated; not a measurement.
{"formula": "V3Te4", "space_group": "C2/m", "property": "phonon-limited electrical resistivity", "method": {"name": "An attempt at harmonic phonons and their coupling to each spin's electrons by linear response in PBEsol, without spin–orbit coupling", "program": "dft", "known_error": "It leaves out magnons and disorder of the spins, and in our tests it gave 0.24 to 0.79 times the measured resistivities of seven magnets that are ordered at 300 K, and Fe's current a polarisation of 21%, against 77% measured in a film (arXiv:2412.20531)."}, "notes": ["It's in PBEsol since the DFT code's linear response in r²SCAN doesn't take magnets.", "The remaining notes are on the crystal's structure and ground state.", "r²SCAN can give a metal moments that are too large, or that the real one lacks, and can choose the wrong order.", "r²SCAN's large moments on V made several metals' volumes over 5% too large in our tests."], "caution": "Some of these results are doubtful; see the notes after them.", "values": {"resistivity_300K_microohm_cm": null}, "structure": {"cell": {"a": 14.035, "b": 3.998, "c": 6.931, "beta": 118.02}, "sites": [["V", "2a", 0, 0, 0], ["V", "4i", 0.2571, 0, 0.2873], ["Te", "4i", 0.1134, 0, 0.4518], ["Te", "4i", 0.3647, 0, 0.0253]], "relaxed_in": "r²SCAN", "starting_structure": "a measured one from the Crystallography Open Database"}, "ground_state": {"method": "r²SCAN", "program": "dft", "energy_above_hull_meV_per_atom": 0, "magnetic_order": "ferromagnetic", "kind_of_order_is_decided_in_this_method": false}, "notes_on_the_results": {"notes": ["No value is given. PBEsol loses or turns 73% of its moments, so the response would be of another state than the ground state's. Either state may be the real one.", "In PBEsol it has an imaginary harmonic phonon, of 4.4i meV at q = (0.5, 0.5, −0.5) in the reciprocal axes of the cell that is given. In this magnetic order the crystal may distort, or be held by its atoms' own motion, or the functional may be wrong. A mode this small can also come from too few k-points. In that phonon, V has 75% of the atoms' mean square displacement and Te 25%. That displacement is 72% along b and 28% in the plane of a and c. Of the mean square motion between V and its nearest neighbours (Te), 9% is along the bonds and the rest across them. The run stops at the first phonon past about 2.5i meV, so any that it hadn't reached may be more strongly imaginary. There were 3 runs, in which the phonons' mesh, the k-points and the Fermi surface's mesh stood for supercells of the following widths. At 11, 34 and 91 Å, some phonons came out imaginary between the calculated wavevectors. At 13, 38 and 101 Å, the same happened. At 14, 29 and 114 Å, a calculated phonon was imaginary, at 4.4i meV.", "The run wasn't on the structure given, but on the one to which it relaxes again in PBEsol.", "The remaining notes are on the crystal's structure and ground state.", "Its volume ends 10% larger and its cell's b ends 8% longer than in the measured structure from which it began, which is beyond the usual error.", "Learned potentials relaxed some other structures of this formula and put them higher, and DFT didn't calculate them, so one may still be lower.", "The magnetic order is undecided, since the lowest states are too close to rank with confidence."]}, "run_times": {"this_property": ["PBEsol single point (7 atoms, 60 k-points, spin-polarised): 13 s on 4 vCPUs (AMD EPYC).", "PBEsol single point (7 atoms, 648 k-points, spin-polarised): 13 s on 16 vCPUs (AMD EPYC).", "PBEsol relaxation, 2 runs (7 atoms, spin-polarised): 15 s (288 k-points, 6 steps) and 23 s (240 k-points, 13 steps) on 16 vCPUs (AMD EPYC).", "PBEsol DFPT electron–phonon coupling with its ground state and Boltzmann resistivity, stopped early after an imaginary phonon, 3 runs (7 atoms, spin-polarised): from 29 min (128 k-points, 16-point q-mesh) to 2.4 h (405 k-points, 15-point q-mesh) on 60 vCPUs (Intel Xeon), summing to 4.1 h.", "Together these used 247 vCPU-hours."]}}